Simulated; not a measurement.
{"formula": "Ag6HfF12", "space_group": "R-3", "property": "band gap", "method": {"name": "HSE06, without phonons or spin–orbit coupling", "program": "dft", "known_error": "In our tests HSE06 and r²SCAN disagreed on which magnets are half-metals, as on Co₂MnSi and Co₂FeSi, and we have no test of one spin's gap against measurement."}, "notes": ["HSE06 exaggerates a metal's splitting of the spins, and can make a half-metal of one that really has no such gap, or no moments.", "The calculation keeps the crystal's symmetry, so it could miss a gap that needs orbitals or charges to order, or atoms to pair.", "The remaining notes are on the crystal's structure and ground state.", "Without a U, r²SCAN can turn an insulating oxide or halide with moments into a metal.", "r²SCAN can give a metal moments that are too large, or that the real one lacks, and can choose the wrong order."], "values": {"band_gap_eV": 0.0, "gap_of_one_spin_eV": 3.79, "sizes_of_the_largest_moments_within_atomic_spheres_μB": {"Ag": 0.22}}, "structure": {"cell": {"a": 10.19, "c": 9.684}, "sites": [["Ag", "18f", 0.0374, 0.2461, 0.6449], ["Hf", "3a", 0, 0, 0], ["F", "18f", 0.0172, 0.2312, 0.3974], ["F", "18f", 0.049, 0.1815, 0.8838]], "relaxed_in": "r²SCAN", "starting_structure": "a calculated one from the Alexandria database"}, "ground_state": {"method": "r²SCAN", "program": "dft", "energy_above_hull_meV_per_atom": 28, "band_gap_eV": 0.0, "band_gap_with_spin_orbit_eV": 0.0, "magnetic_order": "ferromagnetic"}, "notes_on_the_results": {"notes": ["It is a half-metal in HSE06: the majority spin has a gap of 3.79 eV, with the Fermi level about 0.9 eV above the gap's lower edge.", "In r²SCAN it is a half-metal too.", "The remaining notes are on the crystal's structure and ground state.", "The ground state's Fermi level lies about 0.3 eV below a gap of about 1.7 eV, with 2 holes between them for every 19 atoms."]}, "run_times": {"this_property": ["HSE06 single point with band energies (19 atoms, 54 k-points, bands at 7 k-points, spin-polarised): 7.2 min on 16 vCPUs (AMD EPYC).", "PBEsol+U single point (19 atoms, 3×3×3 k-mesh, spin-polarised): 19 s on 4 vCPUs (AMD EPYC).", "HSE06 single point (19 atoms, 54 k-points, spin-polarised): 3.8 min on 16 vCPUs (AMD EPYC).", "Together these used 3.0 vCPU-hours."]}}